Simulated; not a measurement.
{"formula": "ReSbOF9", "space_group": "P2_1/c", "property": "altermagnetism and spin splitting", "method": {"name": "r²SCAN+rVV10", "program": "dft", "known_error": "Its classing of a given order agreed with a second analysis for all 137 antiferromagnets in our tests, so it is as sure as the calculated order and structure."}, "notes": ["These values belong to the calculated collinear order, which may well not be the real one, and another order would have others.", "The values leave out spin–orbit coupling.", "The remaining notes are on the crystal's structure and ground state.", "Without a U, the gap in r²SCAN+rVV10 of a compound with moments on an open d shell can be several times too narrow.", "With spin–orbit coupling a gap in r²SCAN+rVV10 is usually too narrow, so it needn't be nearer the real one than the gap without.", "The magnetic orders were compared without spin–orbit coupling, which is strong on Re, and can change which is lowest.", "r²SCAN+rVV10 can choose the wrong magnetic order, or give one to a crystal that really has none."], "caution": "The crystal's structure or ground state is in some doubt; see the notes after the results.", "structure": {"cell": {"a": 5.369, "b": 9.815, "c": 12.208, "beta": 98.66}, "sites": [["Re", "4e", 0.1633, 0.0222, 0.2885], ["Sb", "4e", 0.4878, 0.7398, 0.5033], ["O", "4e", -0.0088, 0.156, 0.2472], ["F", "4e", 0.0569, 0.0851, 0.6464], ["F", "4e", 0.113, 0.589, 0.6667], ["F", "4e", 0.226, 0.6648, 0.0527], ["F", "4e", 0.2266, 0.1806, 0.0517], ["F", "4e", 0.2928, 0.5912, 0.4497], ["F", "4e", 0.2948, 0.091, 0.4424], ["F", "4e", 0.3969, 0.1744, 0.8547], ["F", "4e", 0.4104, 0.6527, 0.8679], ["F", "4e", 0.4812, 0.0621, 0.2559]], "relaxed_in": "r²SCAN+rVV10", "starting_structure": "a calculated one from the Materials Project"}, "values": {"is_altermagnet": false, "largest_spin_moment_within_a_sphere_μB": 0.33, "best_other_order_less_best_altermagnet_meV_per_magnetic_atom": -0.6}, "ground_state": {"method": "r²SCAN+rVV10", "program": "dft", "energy_above_hull_meV_per_atom": 6, "magnetic_order": "antiferromagnetic", "kind_of_order_is_decided_in_this_method": false}, "notes_on_the_results": {"notes": ["In the calculated order, spins are parallel out to 5.37 Å, and opposed in all of the Re–Re pairs at 5.71 Å and in all at 5.86 Å. The real crystal's pattern can be another.", "It isn't an altermagnet, since an inversion takes one spin's atoms to the other's, which makes the two spins' bands the same at every k-point. Of the orders that were searched, the best altermagnet lies 0.6 meV per Re higher. That compares the best order of each sort on the structure and k-points of the search's rougher runs, and so leaves out what each gains by relaxing.", "The remaining notes are on the crystal's structure and ground state.", "The magnetic order is undecided, since the lowest states are too close to rank with confidence.", "The ground state's band edges weren't searched for again with spin–orbit coupling, so its gap with that may be too wide."]}}